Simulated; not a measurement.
{"series": "Core levels after adsorption of HCHO on the close-packed faces of bare metals", "what_changes": "the metal", "about": "These values are gathered from the members' own records, and the series may have further members that aren't given here. A pair of members is compared in the methods that have both. The methods disagree on it if two put it in opposite orders, each by more than any stated margin, and it's otherwise too close to tell if one is within that margin. Signs are counted likewise. A percentage is null where the mean size is within the margin. Agreement between methods doesn't show that they're right.", "quantities": [{"quantity": "O 1s binding energy from the Fermi level, in eV", "methods_and_checks": ["Plane-wave PAW DFT in VASP 6.6.1, as the difference of total energies with and without a core hole, corrected on a surface for the hole's periodic images. Each functional takes the same structure, which r²SCAN+rVV10 in our DFT code relaxed, mostly from a learned potential's proposal. Each element's binding energies are tied to one measured line, so the functionals' agreement on their size shows little, and it's their changes between members that test them. The runs have a frozen core, and on our test molecules r²SCAN's 2p shifts of Al, Si, P and S were on average 6 to 7% larger than all-electron PySCF's, by up to 0.6 eV, and some metals' were off by as large a share or more. A small shift whose initial- and final-state parts nearly cancel can be off by a larger one. A member with unlike atoms of an element gives the sort that its note names. Unless the quantity names an element, that atom can be of another element from one member to the next, as the one that binds comes first. Outside metals each face has its own zero, its vacuum level, so a change of binding energy between faces includes that of their potentials, and spectra wouldn't show it as it stands. Members can differ in their site and coverage, and their own records have the known errors."], "members": [{"member": "bare Cu(111)", "note": "1s of O in HCHO, bonded to C, and to 2 Cu of the surface", "r²SCAN": 530.35, "RPBE": 530.42, "PBEsol": 530.59}, {"member": "bare Mo(110)", "note": "1s of O in HCHO, bonded to C, and to 2 Mo of the surface", "r²SCAN": 531.21, "RPBE": 531.26, "PBEsol": 531.43}, {"member": "bare Ru(0001)", "note": "1s of O in HCHO, bonded to C, and to 2 Ru of the surface", "r²SCAN": 530.55, "RPBE": 530.66, "PBEsol": 530.84}, {"member": "bare Rh(111)", "note": "1s of O in HCHO, bonded to C, and to 2 Rh of the surface", "r²SCAN": 530.46, "RPBE": 530.56, "PBEsol": 530.75}, {"member": "bare Ir(111)", "note": "1s of O in HCHO, bonded to C, and to 2 Ir of the surface", "r²SCAN": 530.5, "RPBE": 530.63, "PBEsol": 530.81}], "agreement": {"margin": 0.1, "all methods": {"on_each_member's_sign": {"agree": 5, "disagree": 0}, "on_each_pair's_order": {"agree": 7, "disagree": 0, "too_close_to_tell": 3}}, "RPBE against r²SCAN": {"on_each_member's_sign": {"agree": 5, "disagree": 0}, "on_each_pair's_order": {"agree": 7, "disagree": 0, "too_close_to_tell": 3}, "mean_difference": 0.092, "mean_absolute_difference_as_percent_of_the_mean_size": 0.0, "mean_absolute_difference_in_changes_between_members_as_percent_of_their_mean_size": 11.0}, "PBEsol against r²SCAN": {"on_each_member's_sign": {"agree": 5, "disagree": 0}, "on_each_pair's_order": {"agree": 7, "disagree": 0, "too_close_to_tell": 3}, "mean_difference": 0.27, "mean_absolute_difference_as_percent_of_the_mean_size": 0.1, "mean_absolute_difference_in_changes_between_members_as_percent_of_their_mean_size": 12.7}}}, {"quantity": "shift from free HCHO's O bonded to C, in eV", "methods_and_checks": ["Plane-wave PAW DFT in VASP 6.6.1, as the difference of total energies with and without a core hole, corrected on a surface for the hole's periodic images. Each functional takes the same structure, which r²SCAN+rVV10 in our DFT code relaxed, mostly from a learned potential's proposal. Each element's binding energies are tied to one measured line, so the functionals' agreement on their size shows little, and it's their changes between members that test them. The runs have a frozen core, and on our test molecules r²SCAN's 2p shifts of Al, Si, P and S were on average 6 to 7% larger than all-electron PySCF's, by up to 0.6 eV, and some metals' were off by as large a share or more. A small shift whose initial- and final-state parts nearly cancel can be off by a larger one. A member with unlike atoms of an element gives the sort that its note names. Unless the quantity names an element, that atom can be of another element from one member to the next, as the one that binds comes first. Outside metals each face has its own zero, its vacuum level, so a change of binding energy between faces includes that of their potentials, and spectra wouldn't show it as it stands. Members can differ in their site and coverage, and their own records have the known errors."], "members": [{"member": "bare Cu(111)", "note": "1s of O in HCHO, bonded to C, and to 2 Cu of the surface; counted from free HCHO's O bonded to C", "r²SCAN": -4.24, "RPBE": -4.43, "PBEsol": -4.1}, {"member": "bare Mo(110)", "note": "1s of O in HCHO, bonded to C, and to 2 Mo of the surface; counted from free HCHO's O bonded to C", "r²SCAN": -3.61, "RPBE": -3.76, "PBEsol": -3.44}, {"member": "bare Ru(0001)", "note": "1s of O in HCHO, bonded to C, and to 2 Ru of the surface; counted from free HCHO's O bonded to C", "r²SCAN": -3.85, "RPBE": -3.94, "PBEsol": -3.59}, {"member": "bare Rh(111)", "note": "1s of O in HCHO, bonded to C, and to 2 Rh of the surface; counted from free HCHO's O bonded to C", "r²SCAN": -3.85, "RPBE": -3.93, "PBEsol": -3.57}, {"member": "bare Ir(111)", "note": "1s of O in HCHO, bonded to C, and to 2 Ir of the surface; counted from free HCHO's O bonded to C", "r²SCAN": -3.38, "RPBE": -3.47, "PBEsol": -3.15}], "agreement": {"margin": 0.1, "all methods": {"on_each_member's_sign": {"agree": 5, "disagree": 0}, "on_each_pair's_order": {"agree": 9, "disagree": 0, "too_close_to_tell": 1}}, "RPBE against r²SCAN": {"on_each_member's_sign": {"agree": 5, "disagree": 0}, "on_each_pair's_order": {"agree": 9, "disagree": 0, "too_close_to_tell": 1}, "mean_difference": -0.12, "mean_absolute_difference_as_percent_of_the_mean_size": 3.2, "mean_absolute_difference_in_changes_between_members_as_percent_of_their_mean_size": 14.3}, "PBEsol against r²SCAN": {"on_each_member's_sign": {"agree": 5, "disagree": 0}, "on_each_pair's_order": {"agree": 9, "disagree": 0, "too_close_to_tell": 1}, "mean_difference": 0.216, "mean_absolute_difference_as_percent_of_the_mean_size": 5.7, "mean_absolute_difference_in_changes_between_members_as_percent_of_their_mean_size": 18.9}}}, {"quantity": "C 1s binding energy from the Fermi level, in eV", "methods_and_checks": ["Plane-wave PAW DFT in VASP 6.6.1, as the difference of total energies with and without a core hole, corrected on a surface for the hole's periodic images. Each functional takes the same structure, which r²SCAN+rVV10 in our DFT code relaxed, mostly from a learned potential's proposal. Each element's binding energies are tied to one measured line, so the functionals' agreement on their size shows little, and it's their changes between members that test them. The runs have a frozen core, and on our test molecules r²SCAN's 2p shifts of Al, Si, P and S were on average 6 to 7% larger than all-electron PySCF's, by up to 0.6 eV, and some metals' were off by as large a share or more. A small shift whose initial- and final-state parts nearly cancel can be off by a larger one. A member with unlike atoms of an element gives the sort that its note names. Unless the quantity names an element, that atom can be of another element from one member to the next, as the one that binds comes first. Outside metals each face has its own zero, its vacuum level, so a change of binding energy between faces includes that of their potentials, and spectra wouldn't show it as it stands. Members can differ in their site and coverage, and their own records have the known errors."], "members": [{"member": "bare Cu(111)", "note": "1s of C in HCHO, bonded to 2 H and O, and to Cu of the surface", "r²SCAN": 284.23, "RPBE": 284.28, "PBEsol": 284.37}, {"member": "bare Mo(110)", "note": "1s of C in HCHO, bonded to 2 H and O, and to 2 Mo of the surface", "r²SCAN": 285.25, "RPBE": 285.28, "PBEsol": 285.37}, {"member": "bare Ru(0001)", "note": "1s of C in HCHO, bonded to 2 H and O, and to Ru of the surface", "r²SCAN": 284.17, "RPBE": 284.24, "PBEsol": 284.29}, {"member": "bare Rh(111)", "note": "1s of C in HCHO, bonded to 2 H and O, and to Rh of the surface", "r²SCAN": 284.33, "RPBE": 284.39, "PBEsol": 284.45}, {"member": "bare Ir(111)", "note": "1s of C in HCHO, bonded to 2 H and O, and to Ir of the surface", "r²SCAN": 284.31, "RPBE": 284.4, "PBEsol": 284.45}], "agreement": {"margin": 0.1, "all methods": {"on_each_member's_sign": {"agree": 5, "disagree": 0}, "on_each_pair's_order": {"agree": 6, "disagree": 0, "too_close_to_tell": 4}}, "RPBE against r²SCAN": {"on_each_member's_sign": {"agree": 5, "disagree": 0}, "on_each_pair's_order": {"agree": 6, "disagree": 0, "too_close_to_tell": 4}, "mean_difference": 0.06, "mean_absolute_difference_as_percent_of_the_mean_size": 0.0, "mean_absolute_difference_in_changes_between_members_as_percent_of_their_mean_size": 6.2}, "PBEsol against r²SCAN": {"on_each_member's_sign": {"agree": 5, "disagree": 0}, "on_each_pair's_order": {"agree": 6, "disagree": 0, "too_close_to_tell": 4}, "mean_difference": 0.128, "mean_absolute_difference_as_percent_of_the_mean_size": 0.0, "mean_absolute_difference_in_changes_between_members_as_percent_of_their_mean_size": 2.7}}}, {"quantity": "shift from free HCHO's C bonded to 2 H and O, in eV", "methods_and_checks": ["Plane-wave PAW DFT in VASP 6.6.1, as the difference of total energies with and without a core hole, corrected on a surface for the hole's periodic images. Each functional takes the same structure, which r²SCAN+rVV10 in our DFT code relaxed, mostly from a learned potential's proposal. Each element's binding energies are tied to one measured line, so the functionals' agreement on their size shows little, and it's their changes between members that test them. The runs have a frozen core, and on our test molecules r²SCAN's 2p shifts of Al, Si, P and S were on average 6 to 7% larger than all-electron PySCF's, by up to 0.6 eV, and some metals' were off by as large a share or more. A small shift whose initial- and final-state parts nearly cancel can be off by a larger one. A member with unlike atoms of an element gives the sort that its note names. Unless the quantity names an element, that atom can be of another element from one member to the next, as the one that binds comes first. Outside metals each face has its own zero, its vacuum level, so a change of binding energy between faces includes that of their potentials, and spectra wouldn't show it as it stands. Members can differ in their site and coverage, and their own records have the known errors."], "members": [{"member": "bare Cu(111)", "note": "1s of C in HCHO, bonded to 2 H and O, and to Cu of the surface; counted from free HCHO's C bonded to 2 H and O", "r²SCAN": -5.55, "RPBE": -5.58, "PBEsol": -5.29}, {"member": "bare Mo(110)", "note": "1s of C in HCHO, bonded to 2 H and O, and to 2 Mo of the surface; counted from free HCHO's C bonded to 2 H and O", "r²SCAN": -4.76, "RPBE": -4.74, "PBEsol": -4.47}, {"member": "bare Ru(0001)", "note": "1s of C in HCHO, bonded to 2 H and O, and to Ru of the surface; counted from free HCHO's C bonded to 2 H and O", "r²SCAN": -5.42, "RPBE": -5.37, "PBEsol": -5.12}, {"member": "bare Rh(111)", "note": "1s of C in HCHO, bonded to 2 H and O, and to Rh of the surface; counted from free HCHO's C bonded to 2 H and O", "r²SCAN": -5.17, "RPBE": -5.11, "PBEsol": -4.85}, {"member": "bare Ir(111)", "note": "1s of C in HCHO, bonded to 2 H and O, and to Ir of the surface; counted from free HCHO's C bonded to 2 H and O", "r²SCAN": -4.76, "RPBE": -4.72, "PBEsol": -4.49}], "agreement": {"margin": 0.1, "all methods": {"on_each_member's_sign": {"agree": 5, "disagree": 0}, "on_each_pair's_order": {"agree": 9, "disagree": 0, "too_close_to_tell": 1}}, "RPBE against r²SCAN": {"on_each_member's_sign": {"agree": 5, "disagree": 0}, "on_each_pair's_order": {"agree": 9, "disagree": 0, "too_close_to_tell": 1}, "mean_difference": 0.028, "mean_absolute_difference_as_percent_of_the_mean_size": 0.8, "mean_absolute_difference_in_changes_between_members_as_percent_of_their_mean_size": 9.4}, "PBEsol against r²SCAN": {"on_each_member's_sign": {"agree": 5, "disagree": 0}, "on_each_pair's_order": {"agree": 9, "disagree": 0, "too_close_to_tell": 1}, "mean_difference": 0.288, "mean_absolute_difference_as_percent_of_the_mean_size": 5.6, "mean_absolute_difference_in_changes_between_members_as_percent_of_their_mean_size": 6.7}}}, {"quantity": "shift from the substrate's own line, of a surface atom that the species has changed, in eV", "methods_and_checks": ["Plane-wave PAW DFT in VASP 6.6.1, as the difference of total energies with and without a core hole, corrected on a surface for the hole's periodic images. Each functional takes the same structure, which r²SCAN+rVV10 in our DFT code relaxed, mostly from a learned potential's proposal. Each element's binding energies are tied to one measured line, so the functionals' agreement on their size shows little, and it's their changes between members that test them. The runs have a frozen core, and on our test molecules r²SCAN's 2p shifts of Al, Si, P and S were on average 6 to 7% larger than all-electron PySCF's, by up to 0.6 eV, and some metals' were off by as large a share or more. A small shift whose initial- and final-state parts nearly cancel can be off by a larger one. A member with unlike atoms of an element gives the sort that its note names. Unless the quantity names an element, that atom can be of another element from one member to the next, as the one that binds comes first. Outside metals each face has its own zero, its vacuum level, so a change of binding energy between faces includes that of their potentials, and spectra wouldn't show it as it stands. Members can differ in their site and coverage, and their own records have the known errors."], "members": [{"member": "bare Cu(111)", "note": "2p3/2 of surface Cu bonded to 9 Cu, and to C of the species", "r²SCAN": 0.15, "RPBE": 0.14, "PBEsol": 0.15}, {"member": "bare Mo(110)", "note": "3d5/2 of surface Mo bonded to 10 Mo, and to O of the species", "r²SCAN": -0.03, "RPBE": -0.06, "PBEsol": -0.05}, {"member": "bare Ru(0001)", "note": "3d5/2 of surface Ru bonded to 9 Ru, and to O of the species", "r²SCAN": -0.2, "RPBE": -0.19, "PBEsol": -0.17}, {"member": "bare Rh(111)", "note": "3d5/2 of surface Rh bonded to 9 Rh, and to C of the species", "r²SCAN": -0.22, "RPBE": -0.23, "PBEsol": -0.25}, {"member": "bare Ir(111)", "note": "4f7/2 of surface Ir bonded to 9 Ir, and to C of the species", "r²SCAN": -0.34, "RPBE": -0.33, "PBEsol": -0.34}], "agreement": {"margin": 0.1, "all methods": {"on_each_member's_sign": {"agree": 4, "disagree": 0, "too_close_to_tell": 1}, "on_each_pair's_order": {"agree": 8, "disagree": 0, "too_close_to_tell": 2}}, "RPBE against r²SCAN": {"on_each_member's_sign": {"agree": 4, "disagree": 0, "too_close_to_tell": 1}, "on_each_pair's_order": {"agree": 8, "disagree": 0, "too_close_to_tell": 2}, "mean_difference": -0.006, "mean_absolute_difference_as_percent_of_the_mean_size": 7.4, "mean_absolute_difference_in_changes_between_members_as_percent_of_their_mean_size": 8.5}, "PBEsol against r²SCAN": {"on_each_member's_sign": {"agree": 4, "disagree": 0, "too_close_to_tell": 1}, "on_each_pair's_order": {"agree": 8, "disagree": 0, "too_close_to_tell": 2}, "mean_difference": -0.004, "mean_absolute_difference_as_percent_of_the_mean_size": 8.5, "mean_absolute_difference_in_changes_between_members_as_percent_of_their_mean_size": 12.0}}}]}